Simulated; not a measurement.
{"material": "amorphous Zr₀.₈Al₀.₂O₁.₁₆N₀.₅ on GaN", "family": "amorphous insulators on GaN and silicon carbide", "design": {"channel": "GaN", "host": "Zr", "guest": "Al", "share": 0.2, "nitrogen": 0.3}, "what": "one periodic stack of amorphous Zr₀.₈Al₀.₂O₁.₁₆N₀.₅ and GaN(0001), with two interfaces", "formula": "Al8Ga120Zr32H18N142O52", "method": "Quenched from the melt with the learned potential PET-MAD, and partly relaxed in r²SCAN with the channel's inner planes held. The barriers use this stack's line-up, HSE06 edges for the channel, and dielectric-dependent PBE0 edges for the vibrating glass. The channel is two mirrored halves, whose backs are capped with hydrogen and face each other across a gap.", "check_against_measurements": {"summary": "Barriers for holes were compared with 18 photoemission values from three groups, mostly of simple oxides on GaN. A change of insulator within one group's values was 0.63 eV off, against 1.03 eV for predicting no change, but among the metal oxides alone it was hardly better than predicting no change. Barriers for electrons failed the same check (1.6 eV off, no better than no change), and oxynitrides, the interface's own dipole and the other properties are unchecked.", "properties": {"barrier for holes": {"bar": "missed, with an error in a change of 0.63 eV, where 0.5 was allowed and predicting no change gives 1.03", "least_change_taken_as_resolved": "0.65 eV"}}, "failed": {"barrier for electrons": "an error in a change of 1.63 eV, against a bar of 0.50 and 1.60 for predicting no change"}}, "known_limit": "Against 12 measured cases on GaN and SiC, ten of this method's conduction edges were within about 0.8 eV, as often high as low. MgO's was about 3 eV too low, and that of an oxide of Al and Ti 1.5 eV too high. So a change in the barrier for electrons between insulators was no better than predicting none.", "caveats": ["By our own rule, a cell is partly crystallised if its cations' strongest Bragg peak is over half a perfect crystal's. Glassy ones have 0.15 to 0.4 of it, and some lie between.", "The hybrid's gaps of these glasses can miss those of real films by about 2 eV either way. Silica's is 9.9 eV against a measured 8.9 (Afanas'ev and Stesmans, 2000), and MgO's barriers on GaN are 2.3 eV for holes and 0.1 for electrons, against a measured 1.2 and 2.8 (Supardan and colleagues, 2019)."], "against_photoemission": "This very pair wasn't compared. In the check's ZrO₂ on GaN, the insulator's conduction edge over the channel's valence edge is 0.32 eV below one group's measured value, and the barrier for holes is 0.75 eV above one group's measured value. Nitrogen moves the valence edge, and this design may miss by another amount.", "quench_ps": 13.8, "partly_crystallised": false, "strongest_bragg_peak_of_the_cations": 0.182, "barriers_ev": {"electrons": 1.015, "holes": -0.14}, "r2scan_gap_at_one_k_point_ev": 2.054, "largest_force_left_ev_angstrom": 0.078, "structure_from_learned_potential": {"lattice_angstrom": [[9.567, 5.524, 0.0], [-9.567, 5.524, 0.0], [0.0, 0.0, 44.474]], "sites_fractional": [["Ga", 0.0091, 0.5104, 0.6302], ["Ga", 0.1687, 0.8407, 0.6311], ["Ga", 0.002, 0.0049, 0.6321], ["Ga", 0.1699, 0.3391, 0.632], ["Ga", 0.3401, 0.6733, 0.6301], ["Ga", 0.3387, 0.171, 0.6291], ["Ga", 0.5083, 0.5034, 0.6294], ["Ga", 0.6701, 0.84, 0.6307], ["Ga", 0.5016, 0.0014, 0.6273], ["Ga", 0.6718, 0.3357, 0.6311], ["Ga", 0.8359, 0.6675, 0.6342], ["Ga", 0.8401, 0.1755, 0.6298], ["N", 0.1748, 0.6765, 0.6164], ["N", 0.3341, 0.0032, 0.6155], ["N", 0.1701, 0.1714, 0.6172], ["N", 0.3382, 0.5044, 0.617], ["N", 0.5041, 0.8358, 0.615], ["N", 0.5055, 0.3359, 0.6157], ["N", 0.6748, 0.6742, 0.6175], ["N", 0.8372, 0.006, 0.6165], ["N", 0.6709, 0.1696, 0.6159], ["N", 0.838, 0.5047, 0.6175], ["N", 0.9992, 0.8355, 0.6177], ["N", 0.0067, 0.342, 0.616], ["Ga", 0.1679, 0.6682, 0.5724], ["Ga", 0.3325, 0.9998, 0.5718], ["Ga", 0.1666, 0.1672, 0.5728], ["Ga", 0.3336, 0.5003, 0.5727], ["Ga", 0.5006, 0.833, 0.5716], ["Ga", 0.5008, 0.3334, 0.572], ["Ga", 0.6687, 0.6681, 0.5729], ["Ga", 0.834, 0.0006, 0.5726], ["Ga", 0.6679, 0.1676, 0.572], ["Ga", 0.8339, 0.501, 0.573], ["Ga", 0.9991, 0.8331, 0.5732], ["Ga", 0.0013, 0.3345, 0.5723], ["N", 0.0, 0.5, 0.5581], ["N", 0.1667, 0.8333, 0.5581], ["N", 0.0, 0.0, 0.5581], ["N", 0.1667, 0.3333, 0.5581], ["N", 0.3333, 0.6667, 0.5581], ["N", 0.3333, 0.1667, 0.5581], ["N", 0.5, 0.5, 0.5581], ["N", 0.6667, 0.8333, 0.5581], ["N", 0.5, 0.0, 0.5581], ["N", 0.6667, 0.3333, 0.5581], ["N", 0.8333, 0.6667, 0.5581], ["N", 0.8333, 0.1667, 0.5581], ["Ga", 0.0, 0.5, 0.5141], ["Ga", 0.1667, 0.8333, 0.5141], ["Ga", 0.0, 0.0, 0.5141], ["Ga", 0.1667, 0.3333, 0.5141], ["Ga", 0.3333, 0.6667, 0.5141], ["Ga", 0.3333, 0.1667, 0.5141], ["Ga", 0.5, 0.5, 0.5141], ["Ga", 0.6667, 0.8333, 0.5141], ["Ga", 0.5, 0.0, 0.5141], ["Ga", 0.6667, 0.3333, 0.5141], ["Ga", 0.8333, 0.6667, 0.5141], ["Ga", 0.8333, 0.1667, 0.5141], ["N", 0.1667, 0.6667, 0.4997], ["N", 0.3333, 1.0, 0.4997], ["N", 0.1667, 0.1667, 0.4997], ["N", 0.3333, 0.5, 0.4997], ["N", 0.5, 0.8333, 0.4997], ["N", 0.5, 0.3333, 0.4997], ["N", 0.6667, 0.6667, 0.4997], ["N", 0.8333, 1.0, 0.4997], ["N", 0.6667, 0.1667, 0.4997], ["N", 0.8333, 0.5, 0.4997], ["N", 0.0, 0.8333, 0.4997], ["N", 1.0, 0.3333, 0.4997], ["Ga", 0.1667, 0.6667, 0.4557], ["Ga", 0.3333, 1.0, 0.4557], ["Ga", 0.1667, 0.1667, 0.4557], ["Ga", 0.3333, 0.5, 0.4557], ["Ga", 0.5, 0.8333, 0.4557], ["Ga", 0.5, 0.3333, 0.4557], ["Ga", 0.6667, 0.6667, 0.4557], ["Ga", 0.8333, 1.0, 0.4557], ["Ga", 0.6667, 0.1667, 0.4557], ["Ga", 0.8333, 0.5, 0.4557], ["Ga", 0.0, 0.8333, 0.4557], ["Ga", 1.0, 0.3333, 0.4557], ["N", 0.0, 0.5, 0.4413], ["N", 0.1667, 0.8333, 0.4413], ["N", 0.0, 0.0, 0.4413], ["N", 0.1667, 0.3333, 0.4413], ["N", 0.3333, 0.6667, 0.4413], ["N", 0.3333, 0.1667, 0.4413], ["N", 0.5, 0.5, 0.4413], ["N", 0.6667, 0.8333, 0.4413], ["N", 0.5, 0.0, 0.4413], ["N", 0.6667, 0.3333, 0.4413], ["N", 0.8333, 0.6667, 0.4413], ["N", 0.8333, 0.1667, 0.4413], ["Ga", 0.0, 0.5, 0.3973], ["Ga", 0.1667, 0.8333, 0.3973], ["Ga", 0.0, 0.0, 0.3973], ["Ga", 0.1667, 0.3333, 0.3973], ["Ga", 0.3333, 0.6667, 0.3973], ["Ga", 0.3333, 0.1667, 0.3973], ["Ga", 0.5, 0.5, 0.3973], ["Ga", 0.6667, 0.8333, 0.3973], ["Ga", 0.5, 0.0, 0.3973], ["Ga", 0.6667, 0.3333, 0.3973], ["Ga", 0.8333, 0.6667, 0.3973], ["Ga", 0.8333, 0.1667, 0.3973], ["N", 0.1667, 0.6667, 0.3829], ["N", 0.3333, 1.0, 0.3829], ["N", 0.1667, 0.1667, 0.3829], ["N", 0.3333, 0.5, 0.3829], ["N", 0.5, 0.8333, 0.3829], ["N", 0.5, 0.3333, 0.3829], ["N", 0.6667, 0.6667, 0.3829], ["N", 0.8333, 1.0, 0.3829], ["N", 0.6667, 0.1667, 0.3829], ["N", 0.8333, 0.5, 0.3829], ["N", 0.0, 0.8333, 0.3829], ["N", 1.0, 0.3333, 0.3829], ["H", 0.3333, 1.0, 0.36], ["H", 0.1667, 0.1667, 0.36], ["H", 0.3333, 0.5, 0.36], ["H", 0.5, 0.8333, 0.36], ["H", 0.6667, 0.6667, 0.36], ["H", 0.6667, 0.1667, 0.36], ["H", 0.8333, 0.5, 0.36], ["H", 0.0, 0.8333, 0.36], ["H", 1.0, 0.3333, 0.36], ["Ga", 0.9975, 0.4981, 0.9988], ["Ga", 0.1702, 0.8316, 0.9984], ["Ga", 0.9984, 0.9922, 0.001], ["Ga", 0.163, 0.3294, 0.0011], ["Ga", 0.3312, 0.6613, 0.9992], ["Ga", 0.333, 0.1669, 0.0009], ["Ga", 0.501, 0.5011, 0.0053], ["Ga", 0.6659, 0.8292, 1.0], ["Ga", 0.4995, 0.9962, 0.9999], ["Ga", 0.6624, 0.3317, 0.9991], ["Ga", 0.84, 0.6658, 0.9982], ["Ga", 0.8283, 0.1617, 0.9994], ["N", 0.1658, 0.662, 0.0142], ["N", 0.3351, 0.0008, 0.0136], ["N", 0.1636, 0.1622, 0.0143], ["N", 0.329, 0.496, 0.0152], ["N", 0.4986, 0.8278, 0.0143], ["N", 0.4977, 0.3306, 0.0159], ["N", 0.6741, 0.6689, 0.0145], ["N", 0.8326, 0.9976, 0.0134], ["N", 0.6644, 0.1643, 0.0142], ["N", 0.831, 0.4976, 0.0141], ["N", 0.004, 0.8308, 0.0147], ["N", 0.9948, 0.3287, 0.0137], ["Ga", 0.1665, 0.6659, 0.0579], ["Ga", 0.3334, 0.9996, 0.058], ["Ga", 0.1665, 0.1661, 0.0585], ["Ga", 0.3319, 0.5, 0.059], ["Ga", 0.4996, 0.8323, 0.0582], ["Ga", 0.5002, 0.3321, 0.0592], ["Ga", 0.6697, 0.6684, 0.0586], ["Ga", 0.8334, 0.0002, 0.0581], ["Ga", 0.6663, 0.1665, 0.0581], ["Ga", 0.8331, 0.5, 0.0578], ["Ga", 0.0008, 0.8323, 0.0582], ["Ga", 0.9987, 0.3331, 0.0581], ["N", 0.0, 0.5, 0.0728], ["N", 0.1667, 0.8333, 0.0728], ["N", 0.0, 0.0, 0.0728], ["N", 0.1667, 0.3333, 0.0728], ["N", 0.3333, 0.6667, 0.0728], ["N", 0.3333, 0.1667, 0.0728], ["N", 0.5, 0.5, 0.0728], ["N", 0.6667, 0.8333, 0.0728], ["N", 0.5, 0.0, 0.0728], ["N", 0.6667, 0.3333, 0.0728], ["N", 0.8333, 0.6667, 0.0728], ["N", 0.8333, 0.1667, 0.0728], ["Ga", 0.0, 0.5, 0.1168], ["Ga", 0.1667, 0.8333, 0.1168], ["Ga", 0.0, 0.0, 0.1168], ["Ga", 0.1667, 0.3333, 0.1168], ["Ga", 0.3333, 0.6667, 0.1168], ["Ga", 0.3333, 0.1667, 0.1168], ["Ga", 0.5, 0.5, 0.1168], ["Ga", 0.6667, 0.8333, 0.1168], ["Ga", 0.5, 0.0, 0.1168], ["Ga", 0.6667, 0.3333, 0.1168], ["Ga", 0.8333, 0.6667, 0.1168], ["Ga", 0.8333, 0.1667, 0.1168], ["N", 0.1667, 0.6667, 0.1312], ["N", 0.3333, 1.0, 0.1312], ["N", 0.1667, 0.1667, 0.1312], ["N", 0.3333, 0.5, 0.1312], ["N", 0.5, 0.8333, 0.1312], ["N", 0.5, 0.3333, 0.1312], ["N", 0.6667, 0.6667, 0.1312], ["N", 0.8333, 1.0, 0.1312], ["N", 0.6667, 0.1667, 0.1312], ["N", 0.8333, 0.5, 0.1312], ["N", 0.0, 0.8333, 0.1312], ["N", 1.0, 0.3333, 0.1312], ["Ga", 0.1667, 0.6667, 0.1752], ["Ga", 0.3333, 1.0, 0.1752], ["Ga", 0.1667, 0.1667, 0.1752], ["Ga", 0.3333, 0.5, 0.1752], ["Ga", 0.5, 0.8333, 0.1752], ["Ga", 0.5, 0.3333, 0.1752], ["Ga", 0.6667, 0.6667, 0.1752], ["Ga", 0.8333, 1.0, 0.1752], ["Ga", 0.6667, 0.1667, 0.1752], ["Ga", 0.8333, 0.5, 0.1752], ["Ga", 0.0, 0.8333, 0.1752], ["Ga", 1.0, 0.3333, 0.1752], ["N", 0.0, 0.5, 0.1896], ["N", 0.1667, 0.8333, 0.1896], ["N", 0.0, 0.0, 0.1896], ["N", 0.1667, 0.3333, 0.1896], ["N", 0.3333, 0.6667, 0.1896], ["N", 0.3333, 0.1667, 0.1896], ["N", 0.5, 0.5, 0.1896], ["N", 0.6667, 0.8333, 0.1896], ["N", 0.5, 0.0, 0.1896], ["N", 0.6667, 0.3333, 0.1896], ["N", 0.8333, 0.6667, 0.1896], ["N", 0.8333, 0.1667, 0.1896], ["Ga", 0.0, 0.5, 0.2336], ["Ga", 0.1667, 0.8333, 0.2336], ["Ga", 0.0, 0.0, 0.2336], ["Ga", 0.1667, 0.3333, 0.2336], ["Ga", 0.3333, 0.6667, 0.2336], ["Ga", 0.3333, 0.1667, 0.2336], ["Ga", 0.5, 0.5, 0.2336], ["Ga", 0.6667, 0.8333, 0.2336], ["Ga", 0.5, 0.0, 0.2336], ["Ga", 0.6667, 0.3333, 0.2336], ["Ga", 0.8333, 0.6667, 0.2336], ["Ga", 0.8333, 0.1667, 0.2336], ["N", 0.1667, 0.6667, 0.248], ["N", 0.3333, 1.0, 0.248], ["N", 0.1667, 0.1667, 0.248], ["N", 0.3333, 0.5, 0.248], ["N", 0.5, 0.8333, 0.248], ["N", 0.5, 0.3333, 0.248], ["N", 0.6667, 0.6667, 0.248], ["N", 0.8333, 1.0, 0.248], ["N", 0.6667, 0.1667, 0.248], ["N", 0.8333, 0.5, 0.248], ["N", 0.0, 0.8333, 0.248], ["N", 1.0, 0.3333, 0.248], ["H", 0.3333, 1.0, 0.2709], ["H", 0.1667, 0.1667, 0.2709], ["H", 0.3333, 0.5, 0.2709], ["H", 0.5, 0.8333, 0.2709], ["H", 0.6667, 0.6667, 0.2709], ["H", 0.6667, 0.1667, 0.2709], ["H", 0.8333, 0.5, 0.2709], ["H", 0.0, 0.8333, 0.2709], ["H", 1.0, 0.3333, 0.2709], ["N", 0.9866, 0.493, 0.9556], ["Zr", 0.5643, 0.9692, 0.7566], ["Zr", 0.7049, 0.7375, 0.7587], ["O", 0.1463, 0.3143, 0.9592], ["Zr", 0.4667, 0.3848, 0.7607], ["O", 0.5628, 0.2853, 0.7294], ["Zr", 0.8823, 0.3317, 0.863], ["N", 0.836, 0.8692, 0.7254], ["O", 0.8701, 0.2019, 0.6714], ["O", 0.7781, 0.3863, 0.833], ["N", 0.6562, 0.84, 0.8485], ["O", 0.1344, 0.0232, 0.7279], ["O", 0.669, 0.8319, 0.9569], ["Al", 0.5108, 0.8683, 0.6911], ["Zr", 0.3358, 0.8133, 0.9323], ["O", 0.7566, 0.1468, 0.775], ["N", 0.6645, 0.3206, 0.6734], ["N", 0.4932, 0.4348, 0.91], ["Al", 0.034, 0.6796, 0.9375], ["N", 0.3898, 0.8381, 0.7254], ["O", 0.2119, 0.0998, 0.8966], ["Zr", 0.308, 0.8842, 0.8095], ["N", 0.5551, 0.7974, 0.7772], ["Al", 0.4971, 0.3521, 0.946], ["N", 0.3435, 0.4834, 0.7827], ["N", 0.3381, 0.5524, 0.8432], ["O", 0.5234, 0.5052, 0.6705], ["O", 0.8405, 0.6533, 0.6778], ["O", 0.2226, 0.6938, 0.783], ["Zr", 0.1695, 0.9161, 0.8774], ["O", 0.1849, 0.5401, 0.7237], ["O", 0.0145, 0.7965, 0.9088], ["Zr", 0.3512, 0.4178, 0.8748], ["O", 0.7679, 0.3933, 0.8958], ["O", 0.5052, 0.964, 0.9586], ["O", 0.0549, 0.721, 0.7279], ["O", 0.0214, 0.3993, 0.7809], ["Zr", 0.8051, 0.8223, 0.8698], ["O", 0.3242, 0.0402, 0.8407], ["Al", 0.6583, 0.9775, 0.9413], ["O", 0.3457, 0.1626, 0.6724], ["N", 0.5685, 0.3292, 0.7974], ["Al", 0.895, 0.8325, 0.9314], ["O", 0.1542, 0.8396, 0.6732], ["O", 0.9515, 0.3247, 0.9058], ["O", 0.3601, 0.5881, 0.9019], ["O", 0.5101, 0.3997, 0.8523], ["O", 0.4141, 0.8267, 0.8407], ["O", 0.6634, 0.5493, 0.7397], ["Zr", 0.0135, 0.5709, 0.7634], ["O", 0.3643, 0.6949, 0.673], ["Zr", 0.0123, 0.3685, 0.6968], ["Zr", 0.6569, 0.1996, 0.8078], ["Zr", 0.3812, 0.5091, 0.6948], ["N", 0.0124, 0.9384, 0.8496], ["Zr", 0.1996, 0.1846, 0.6965], ["O", 0.8906, 0.8609, 0.7855], ["O", 0.7907, 0.1429, 0.956], ["N", 0.1925, 0.8196, 0.957], ["O", 0.4784, 0.9846, 0.6686], ["O", 0.8861, 0.6955, 0.9571], ["O", 0.5091, 0.5038, 0.9642], ["O", 0.9261, 0.9907, 0.9044], ["Zr", 0.1425, 0.4633, 0.9272], ["O", 0.0439, 0.1779, 0.7859], ["O", 0.1339, 0.7592, 0.8432], ["N", 0.7845, 0.6427, 0.8469], ["Zr", 0.7378, 0.468, 0.7076], ["Zr", 0.9812, 0.8397, 0.7012], ["O", 0.8864, 0.4344, 0.7262], ["Zr", 0.3506, 0.6405, 0.7566], ["Al", 0.9374, 0.2267, 0.7664], ["Zr", 0.0523, 0.1291, 0.8673], ["O", 0.2962, 0.1933, 0.781], ["O", 0.6587, 0.8709, 0.6721], ["Zr", 0.0896, 0.0329, 0.7714], ["O", 0.3267, 0.8813, 0.89], ["N", 0.1447, 0.6322, 0.9081], ["Zr", 0.8288, 0.018, 0.6986], ["O", 0.0027, 0.9837, 0.9583], ["N", 0.7233, 0.697, 0.9083], ["Zr", 0.1498, 0.1537, 0.9354], ["N", 0.64, 0.3265, 0.9569], ["O", 0.046, 0.5353, 0.6717], ["N", 0.8847, 0.5913, 0.7898], ["N", 0.3365, 0.341, 0.723], ["Zr", 0.5222, 0.6888, 0.8197], ["O", 0.5911, 0.9277, 0.9046], ["O", 0.3404, 0.645, 0.9566], ["Zr", 0.6761, 0.5029, 0.8835], ["Zr", 0.1772, 0.3961, 0.8131], ["Zr", 0.2367, 0.6591, 0.8651], ["Zr", 0.531, 0.6331, 0.9296], ["Zr", 0.9644, 0.7691, 0.8172], ["O", 0.1453, 0.9035, 0.7917], ["Zr", 0.3796, 0.2257, 0.8231], ["O", 0.936, 0.1955, 0.8473], ["O", 0.1695, 0.3037, 0.9015], ["O", 0.6494, 0.0316, 0.7138], ["Zr", 0.206, 0.7227, 0.7005], ["O", 0.3318, 0.2041, 0.9581], ["O", 0.0735, 0.4763, 0.8468], ["Al", 0.7149, 0.501, 0.8133], ["O", 0.9606, 0.1981, 0.7274], ["O", 0.499, 0.6527, 0.7264], ["N", 0.2262, 0.2676, 0.8407], ["N", 0.9946, 0.007, 0.675], ["Al", 0.577, 0.9411, 0.864], ["N", 0.4776, 0.034, 0.7882], ["O", 0.6533, 0.1164, 0.8494], ["Zr", 0.8082, 0.3299, 0.9373], ["N", 0.1765, 0.3482, 0.6753], ["O", 0.6266, 0.5997, 0.797], ["Zr", 0.5137, 0.1597, 0.6939]]}, "structure_after_r2scan": {"lattice_angstrom": [[9.567, 5.524, 0.0], [-9.567, 5.524, 0.0], [0.0, 0.0, 44.474]], "sites_fractional": [["Ga", 0.0072, 0.5081, 0.6304], ["Ga", 0.167, 0.8389, 0.6314], ["Ga", 0.9993, 0.002, 0.6326], ["Ga", 0.1682, 0.3367, 0.6326], ["Ga", 0.3383, 0.671, 0.6303], ["Ga", 0.3379, 0.1693, 0.6294], ["Ga", 0.5053, 0.5021, 0.6299], ["Ga", 0.6676, 0.8381, 0.6309], ["Ga", 0.4989, 0.9993, 0.6272], ["Ga", 0.6705, 0.3347, 0.6311], ["Ga", 0.8341, 0.6655, 0.6343], ["Ga", 0.8383, 0.1737, 0.6299], ["N", 0.173, 0.6748, 0.6166], ["N", 0.3319, 0.0016, 0.6153], ["N", 0.1687, 0.1691, 0.6174], ["N", 0.3359, 0.5025, 0.6169], ["N", 0.5022, 0.834, 0.6149], ["N", 0.5041, 0.3353, 0.6158], ["N", 0.6728, 0.6724, 0.6177], ["N", 0.8351, 0.0042, 0.6166], ["N", 0.6689, 0.1677, 0.6159], ["N", 0.8371, 0.5036, 0.6173], ["N", 0.9975, 0.8333, 0.6177], ["N", 0.0053, 0.3402, 0.6161], ["Ga", 0.1678, 0.6682, 0.5727], ["Ga", 0.3321, 0.9997, 0.5719], ["Ga", 0.1664, 0.167, 0.5731], ["Ga", 0.3331, 0.4999, 0.5728], ["Ga", 0.5004, 0.8328, 0.5717], ["Ga", 0.5006, 0.3334, 0.5723], ["Ga", 0.6686, 0.668, 0.5732], ["Ga", 0.8338, 0.0005, 0.5728], ["Ga", 0.6676, 0.1674, 0.5722], ["Ga", 0.8339, 0.5011, 0.5731], ["Ga", 0.999, 0.833, 0.5735], ["Ga", 0.0013, 0.3345, 0.5725], ["N", 0.0, 0.5, 0.5581], ["N", 0.1667, 0.8333, 0.5581], ["N", 0.0, 0.0, 0.5581], ["N", 0.1667, 0.3333, 0.5581], ["N", 0.3333, 0.6667, 0.5581], ["N", 0.3333, 0.1667, 0.5581], ["N", 0.5, 0.5, 0.5581], ["N", 0.6667, 0.8333, 0.5581], ["N", 0.5, 0.0, 0.5581], ["N", 0.6667, 0.3333, 0.5581], ["N", 0.8333, 0.6667, 0.5581], ["N", 0.8333, 0.1667, 0.5581], ["Ga", 0.0, 0.5, 0.5141], ["Ga", 0.1667, 0.8333, 0.5141], ["Ga", 0.0, 0.0, 0.5141], ["Ga", 0.1667, 0.3333, 0.5141], ["Ga", 0.3333, 0.6667, 0.5141], ["Ga", 0.3333, 0.1667, 0.5141], ["Ga", 0.5, 0.5, 0.5141], ["Ga", 0.6667, 0.8333, 0.5141], ["Ga", 0.5, 0.0, 0.5141], ["Ga", 0.6667, 0.3333, 0.5141], ["Ga", 0.8333, 0.6667, 0.5141], ["Ga", 0.8333, 0.1667, 0.5141], ["N", 0.1667, 0.6667, 0.4997], ["N", 0.3333, 1.0, 0.4997], ["N", 0.1667, 0.1667, 0.4997], ["N", 0.3333, 0.5, 0.4997], ["N", 0.5, 0.8333, 0.4997], ["N", 0.5, 0.3333, 0.4997], ["N", 0.6667, 0.6667, 0.4997], ["N", 0.8333, 1.0, 0.4997], ["N", 0.6667, 0.1667, 0.4997], ["N", 0.8333, 0.5, 0.4997], ["N", 0.0, 0.8333, 0.4997], ["N", 1.0, 0.3333, 0.4997], ["Ga", 0.1667, 0.6667, 0.4557], ["Ga", 0.3333, 1.0, 0.4557], ["Ga", 0.1667, 0.1667, 0.4557], ["Ga", 0.3333, 0.5, 0.4557], ["Ga", 0.5, 0.8333, 0.4557], ["Ga", 0.5, 0.3333, 0.4557], ["Ga", 0.6667, 0.6667, 0.4557], ["Ga", 0.8333, 1.0, 0.4557], ["Ga", 0.6667, 0.1667, 0.4557], ["Ga", 0.8333, 0.5, 0.4557], ["Ga", 0.0, 0.8333, 0.4557], ["Ga", 1.0, 0.3333, 0.4557], ["N", 0.0, 0.5, 0.4413], ["N", 0.1667, 0.8333, 0.4413], ["N", 0.0, 0.0, 0.4413], ["N", 0.1667, 0.3333, 0.4413], ["N", 0.3333, 0.6667, 0.4413], ["N", 0.3333, 0.1667, 0.4413], ["N", 0.5, 0.5, 0.4413], ["N", 0.6667, 0.8333, 0.4413], ["N", 0.5, 0.0, 0.4413], ["N", 0.6667, 0.3333, 0.4413], ["N", 0.8333, 0.6667, 0.4413], ["N", 0.8333, 0.1667, 0.4413], ["Ga", 0.0, 0.5, 0.3973], ["Ga", 0.1667, 0.8333, 0.3973], ["Ga", 0.0, 0.0, 0.3973], ["Ga", 0.1667, 0.3333, 0.3973], ["Ga", 0.3333, 0.6667, 0.3973], ["Ga", 0.3333, 0.1667, 0.3973], ["Ga", 0.5, 0.5, 0.3973], ["Ga", 0.6667, 0.8333, 0.3973], ["Ga", 0.5, 0.0, 0.3973], ["Ga", 0.6667, 0.3333, 0.3973], ["Ga", 0.8333, 0.6667, 0.3973], ["Ga", 0.8333, 0.1667, 0.3973], ["N", 0.1667, 0.6667, 0.3829], ["N", 0.3333, 1.0, 0.3829], ["N", 0.1667, 0.1667, 0.3829], ["N", 0.3333, 0.5, 0.3829], ["N", 0.5, 0.8333, 0.3829], ["N", 0.5, 0.3333, 0.3829], ["N", 0.6667, 0.6667, 0.3829], ["N", 0.8333, 1.0, 0.3829], ["N", 0.6667, 0.1667, 0.3829], ["N", 0.8333, 0.5, 0.3829], ["N", 0.0, 0.8333, 0.3829], ["N", 1.0, 0.3333, 0.3829], ["H", 0.3333, 1.0, 0.36], ["H", 0.1667, 0.1667, 0.36], ["H", 0.3333, 0.5, 0.36], ["H", 0.5, 0.8333, 0.36], ["H", 0.6667, 0.6667, 0.36], ["H", 0.6667, 0.1667, 0.36], ["H", 0.8333, 0.5, 0.36], ["H", 0.0, 0.8333, 0.36], ["H", 1.0, 0.3333, 0.36], ["Ga", 0.9953, 0.4977, 0.9987], ["Ga", 0.1681, 0.8309, 0.9982], ["Ga", 0.9963, 0.9916, 0.0008], ["Ga", 0.1614, 0.3295, 0.001], ["Ga", 0.3297, 0.6614, 0.9991], ["Ga", 0.3309, 0.1667, 0.0006], ["Ga", 0.4993, 0.501, 0.0053], ["Ga", 0.6637, 0.8288, 0.9997], ["Ga", 0.498, 0.9961, 0.9998], ["Ga", 0.6599, 0.3313, 0.9991], ["Ga", 0.8378, 0.6654, 0.9982], ["Ga", 0.8266, 0.1611, 0.9992], ["N", 0.1645, 0.6617, 0.0142], ["N", 0.3337, 0.0008, 0.0135], ["N", 0.1619, 0.1619, 0.0143], ["N", 0.3276, 0.4961, 0.0153], ["N", 0.4972, 0.8278, 0.0143], ["N", 0.4955, 0.3304, 0.0159], ["N", 0.6724, 0.669, 0.0145], ["N", 0.8307, 0.9971, 0.0134], ["N", 0.6631, 0.1639, 0.0142], ["N", 0.8293, 0.4976, 0.0142], ["N", 0.0021, 0.8305, 0.0147], ["N", 0.9931, 0.3283, 0.0137], ["Ga", 0.1662, 0.6659, 0.0578], ["Ga", 0.3332, 0.9997, 0.0578], ["Ga", 0.1662, 0.166, 0.0584], ["Ga", 0.3316, 0.5, 0.0589], ["Ga", 0.4994, 0.8323, 0.0581], ["Ga", 0.4999, 0.332, 0.0591], ["Ga", 0.6695, 0.6685, 0.0585], ["Ga", 0.833, 0.0001, 0.058], ["Ga", 0.6662, 0.1665, 0.058], ["Ga", 0.833, 0.5001, 0.0578], ["Ga", 0.0006, 0.8324, 0.0581], ["Ga", 0.9984, 0.3331, 0.0579], ["N", 0.0, 0.5, 0.0728], ["N", 0.1667, 0.8333, 0.0728], ["N", 0.0, 0.0, 0.0728], ["N", 0.1667, 0.3333, 0.0728], ["N", 0.3333, 0.6667, 0.0728], ["N", 0.3333, 0.1667, 0.0728], ["N", 0.5, 0.5, 0.0728], ["N", 0.6667, 0.8333, 0.0728], ["N", 0.5, 0.0, 0.0728], ["N", 0.6667, 0.3333, 0.0728], ["N", 0.8333, 0.6667, 0.0728], ["N", 0.8333, 0.1667, 0.0728], ["Ga", 0.0, 0.5, 0.1168], ["Ga", 0.1667, 0.8333, 0.1168], ["Ga", 0.0, 0.0, 0.1168], ["Ga", 0.1667, 0.3333, 0.1168], ["Ga", 0.3333, 0.6667, 0.1168], ["Ga", 0.3333, 0.1667, 0.1168], ["Ga", 0.5, 0.5, 0.1168], ["Ga", 0.6667, 0.8333, 0.1168], ["Ga", 0.5, 0.0, 0.1168], ["Ga", 0.6667, 0.3333, 0.1168], ["Ga", 0.8333, 0.6667, 0.1168], ["Ga", 0.8333, 0.1667, 0.1168], ["N", 0.1667, 0.6667, 0.1312], ["N", 0.3333, 1.0, 0.1312], ["N", 0.1667, 0.1667, 0.1312], ["N", 0.3333, 0.5, 0.1312], ["N", 0.5, 0.8333, 0.1312], ["N", 0.5, 0.3333, 0.1312], ["N", 0.6667, 0.6667, 0.1312], ["N", 0.8333, 1.0, 0.1312], ["N", 0.6667, 0.1667, 0.1312], ["N", 0.8333, 0.5, 0.1312], ["N", 0.0, 0.8333, 0.1312], ["N", 1.0, 0.3333, 0.1312], ["Ga", 0.1667, 0.6667, 0.1752], ["Ga", 0.3333, 1.0, 0.1752], ["Ga", 0.1667, 0.1667, 0.1752], ["Ga", 0.3333, 0.5, 0.1752], ["Ga", 0.5, 0.8333, 0.1752], ["Ga", 0.5, 0.3333, 0.1752], ["Ga", 0.6667, 0.6667, 0.1752], ["Ga", 0.8333, 1.0, 0.1752], ["Ga", 0.6667, 0.1667, 0.1752], ["Ga", 0.8333, 0.5, 0.1752], ["Ga", 0.0, 0.8333, 0.1752], ["Ga", 1.0, 0.3333, 0.1752], ["N", 0.0, 0.5, 0.1896], ["N", 0.1667, 0.8333, 0.1896], ["N", 0.0, 0.0, 0.1896], ["N", 0.1667, 0.3333, 0.1896], ["N", 0.3333, 0.6667, 0.1896], ["N", 0.3333, 0.1667, 0.1896], ["N", 0.5, 0.5, 0.1896], ["N", 0.6667, 0.8333, 0.1896], ["N", 0.5, 0.0, 0.1896], ["N", 0.6667, 0.3333, 0.1896], ["N", 0.8333, 0.6667, 0.1896], ["N", 0.8333, 0.1667, 0.1896], ["Ga", 0.0, 0.5, 0.2336], ["Ga", 0.1667, 0.8333, 0.2336], ["Ga", 0.0, 0.0, 0.2336], ["Ga", 0.1667, 0.3333, 0.2336], ["Ga", 0.3333, 0.6667, 0.2336], ["Ga", 0.3333, 0.1667, 0.2336], ["Ga", 0.5, 0.5, 0.2336], ["Ga", 0.6667, 0.8333, 0.2336], ["Ga", 0.5, 0.0, 0.2336], ["Ga", 0.6667, 0.3333, 0.2336], ["Ga", 0.8333, 0.6667, 0.2336], ["Ga", 0.8333, 0.1667, 0.2336], ["N", 0.1667, 0.6667, 0.248], ["N", 0.3333, 1.0, 0.248], ["N", 0.1667, 0.1667, 0.248], ["N", 0.3333, 0.5, 0.248], ["N", 0.5, 0.8333, 0.248], ["N", 0.5, 0.3333, 0.248], ["N", 0.6667, 0.6667, 0.248], ["N", 0.8333, 1.0, 0.248], ["N", 0.6667, 0.1667, 0.248], ["N", 0.8333, 0.5, 0.248], ["N", 0.0, 0.8333, 0.248], ["N", 1.0, 0.3333, 0.248], ["H", 0.3333, 1.0, 0.2709], ["H", 0.1667, 0.1667, 0.2709], ["H", 0.3333, 0.5, 0.2709], ["H", 0.5, 0.8333, 0.2709], ["H", 0.6667, 0.6667, 0.2709], ["H", 0.6667, 0.1667, 0.2709], ["H", 0.8333, 0.5, 0.2709], ["H", 0.0, 0.8333, 0.2709], ["H", 1.0, 0.3333, 0.2709], ["N", 0.9806, 0.4901, 0.9558], ["Zr", 0.5553, 0.9643, 0.7562], ["Zr", 0.699, 0.7332, 0.7591], ["O", 0.1419, 0.3141, 0.9593], ["Zr", 0.4596, 0.3947, 0.761], ["O", 0.5666, 0.285, 0.7287], ["Zr", 0.8706, 0.3302, 0.8628], ["N", 0.8252, 0.8646, 0.7249], ["O", 0.8687, 0.1991, 0.6712], ["O", 0.7601, 0.3812, 0.8338], ["N", 0.6478, 0.8354, 0.8488], ["O", 0.1256, 0.0169, 0.728], ["O", 0.6644, 0.8302, 0.9568], ["Al", 0.5043, 0.867, 0.6902], ["Zr", 0.3301, 0.8133, 0.9324], ["O", 0.7457, 0.1447, 0.7751], ["N", 0.6665, 0.3199, 0.6731], ["N", 0.4834, 0.4317, 0.9102], ["Al", 0.0282, 0.6788, 0.937], ["N", 0.3858, 0.8259, 0.7251], ["O", 0.2043, 0.0988, 0.8967], ["Zr", 0.2986, 0.8819, 0.8095], ["N", 0.5461, 0.7943, 0.7773], ["Al", 0.4918, 0.3507, 0.9459], ["N", 0.3296, 0.4766, 0.7841], ["N", 0.3266, 0.5496, 0.8436], ["O", 0.5136, 0.5042, 0.6707], ["O", 0.8365, 0.6499, 0.6775], ["O", 0.2134, 0.6899, 0.7835], ["Zr", 0.1632, 0.9174, 0.877], ["O", 0.1842, 0.5337, 0.7232], ["O", 0.0082, 0.796, 0.9087], ["Zr", 0.3406, 0.4133, 0.875], ["O", 0.7592, 0.3915, 0.8962], ["O", 0.5006, 0.9621, 0.9587], ["O", 0.0506, 0.7164, 0.7278], ["O", 0.0109, 0.3959, 0.7812], ["Zr", 0.7968, 0.8182, 0.8703], ["O", 0.3173, 0.04, 0.8404], ["Al", 0.653, 0.975, 0.9409], ["O", 0.3464, 0.1592, 0.6721], ["N", 0.5568, 0.3282, 0.7965], ["Al", 0.8873, 0.8298, 0.9313], ["O", 0.1493, 0.8347, 0.6733], ["O", 0.9424, 0.3217, 0.9058], ["O", 0.3484, 0.5822, 0.9022], ["O", 0.4978, 0.3957, 0.8523], ["O", 0.4077, 0.8252, 0.8407], ["O", 0.6715, 0.5488, 0.7407], ["Zr", 0.0055, 0.5684, 0.7643], ["O", 0.3614, 0.6906, 0.6729], ["Zr", 0.0083, 0.3634, 0.6976], ["Zr", 0.6427, 0.195, 0.8074], ["Zr", 0.3715, 0.5014, 0.6961], ["N", 0.0025, 0.9353, 0.85], ["Zr", 0.1981, 0.176, 0.6961], ["O", 0.8821, 0.8576, 0.7855], ["O", 0.7849, 0.1403, 0.9562], ["N", 0.1869, 0.8184, 0.9571], ["O", 0.4691, 0.9796, 0.6681], ["O", 0.8808, 0.6942, 0.9572], ["O", 0.5055, 0.5024, 0.9644], ["O", 0.9152, 0.9867, 0.9048], ["Zr", 0.1345, 0.4591, 0.9269], ["O", 0.0302, 0.1725, 0.7867], ["O", 0.1264, 0.7592, 0.8432], ["N", 0.7734, 0.64, 0.847], ["Zr", 0.7375, 0.4651, 0.7083], ["Zr", 0.9725, 0.8344, 0.7019], ["O", 0.8869, 0.4318, 0.7265], ["Zr", 0.3414, 0.6343, 0.7579], ["Al", 0.9263, 0.2233, 0.767], ["Zr", 0.0399, 0.1268, 0.8671], ["O", 0.2846, 0.1922, 0.7809], ["O", 0.653, 0.8695, 0.672], ["Zr", 0.0813, 0.0327, 0.7714], ["O", 0.3161, 0.8758, 0.89], ["N", 0.1368, 0.6291, 0.9085], ["Zr", 0.8225, 0.016, 0.6986], ["O", 0.9969, 0.9822, 0.9583], ["N", 0.714, 0.6921, 0.9084], ["Zr", 0.1433, 0.1515, 0.9353], ["N", 0.6345, 0.3246, 0.9571], ["O", 0.0429, 0.5294, 0.6717], ["N", 0.8765, 0.5879, 0.7907], ["N", 0.3308, 0.3304, 0.7229], ["Zr", 0.5123, 0.6866, 0.8204], ["O", 0.5838, 0.9277, 0.9045], ["O", 0.3367, 0.6457, 0.9568], ["Zr", 0.666, 0.498, 0.883], ["Zr", 0.1624, 0.3919, 0.8144], ["Zr", 0.2281, 0.6585, 0.8655], ["Zr", 0.5217, 0.6283, 0.9296], ["Zr", 0.9555, 0.7676, 0.8173], ["O", 0.1363, 0.9022, 0.792], ["Zr", 0.3673, 0.2241, 0.8225], ["O", 0.9288, 0.1973, 0.8466], ["O", 0.1584, 0.2985, 0.9016], ["O", 0.6401, 0.0321, 0.7128], ["Zr", 0.1992, 0.7157, 0.7003], ["O", 0.3263, 0.2024, 0.9581], ["O", 0.0607, 0.477, 0.8471], ["Al", 0.7043, 0.4976, 0.8132], ["O", 0.9487, 0.1941, 0.7282], ["O", 0.4882, 0.6181, 0.7318], ["N", 0.2141, 0.2639, 0.8412], ["N", 0.9878, 0.0005, 0.6752], ["Al", 0.5699, 0.9388, 0.8637], ["N", 0.4675, 0.0288, 0.7873], ["O", 0.6453, 0.1131, 0.849], ["Zr", 0.8019, 0.3277, 0.9373], ["N", 0.1733, 0.3411, 0.6758], ["O", 0.6151, 0.5959, 0.7968], ["Zr", 0.5187, 0.1592, 0.694]]}, "definitions": "The barrier for holes is the channel's valence edge less the insulator's, and that for electrons is the insulator's conduction edge less the channel's. By our own rule, the glass's valence edge passes over one filled level for every 20 anions, which in oxides usually puts it 0.2 to 0.7 eV under the highest, and with nitrogen can put it further. Its conduction edge passes over up to as many empty levels that are spread over fewer than ten atoms.", "run_times": ["r²SCAN and HSE06 on the channel's crystal (4 atoms): 11 s on 16 vCPUs (Intel Xeon).", "melt, quench and vibrations of the glass with PET-MAD, 6 runs (106 atoms): 1,608 to 2,401 s each on 4 vCPUs (AMD EPYC).", "r²SCAN relaxation of the glass in the DFT code, 6 runs (106 atoms): 167 to 1,464 s each on 16 vCPUs (Intel Xeon).", "levels of the glass in the DFT code, once with HSE06 and twice with dielectric-dependent PBE0, 6 runs (106 atoms): 333 to 1,215 s each on 16 vCPUs (Intel Xeon).", "melt and quench of the insulator on the channel with PET-MAD, 10 runs (282 atoms): 1,155 to 1,513 s each on 16 vCPUs (AMD EPYC).", "r²SCAN relaxation of the stack in the DFT code, 10 runs (372 atoms): 300 to 682 s each on 16 vCPUs (Intel Xeon)."]}